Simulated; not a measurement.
{"material": "amorphous BaTiO₃ on InP", "family": "amorphous insulators on silicon, germanium and other cubic channels", "design": {"channel": "InP", "host": "Ti", "guest": "Ba", "share": 0.5, "nitrogen": 0}, "what": "one cell of amorphous BaTiO₃", "formula": "Ba20Ti20O60", "method": "Quenched from the melt with the learned potential PET-MAD, which also gave the vibrations, and relaxed with its cell in r²SCAN (our DFT code). The gap with vibrations is from one snapshot, so its difference from the gap at rest is noisy. A gap is at Γ. It passes over one filled level for every 20 anions, and up to as many empty ones that are spread over fewer than ten atoms. The optical permittivity is from r²SCAN in VASP.", "check_against_measurements": {"summary": "This method failed its check, against internal photoemission from one group on 12 channels and photoemission from seven groups on silicon. Between channels, a change in the insulator's conduction edge over the channel's valence edge was 0.68 eV off (root mean square), where 0.5 was allowed and predicting no change gives 0.70. A change of insulator was 0.69 eV off for electrons, against 0.64, and 0.87 for holes, against 0.92. Without silica, both were about twice as far off as predicting no change. Against internal photoemission, the conduction edges of insulators other than silica lay 0.5 eV too low on silicon, on average, and 0.5 eV too high on germanium. Barriers for holes were 0.7 eV too high on average, and Al₂O₃'s and HfO₂'s on silicon 0.9 to 2.3 eV too high. Nine of the alloy channels weren't compared, SiGe among them. The channel's gap, which the barrier for electrons subtracts, is unchecked, as are the density, the permittivity and the bonds.", "properties": {}}, "caveats": ["By our own rule, a cell is partly crystallised if its cations' strongest Bragg peak is over half a perfect crystal's. Glassy ones have 0.15 to 0.4 of it, and some lie between.", "The hybrid's gaps of these glasses can miss those of real films by about 2 eV either way. Silica's is 9.9 eV against a measured 8.9 (Afanas'ev and Stesmans, 2000)."], "quench_ps": 13.8, "partly_crystallised": false, "density_g_cm3": 4.22, "optical_permittivity_zz": 3.421, "gap_ev": {"r2scan": 4.023, "hse06": 5.171, "dielectric_dependent_pbe0": 6.243, "dielectric_dependent_pbe0_with_vibrations": 5.769}, "cations": {"Ba": {"anions_around": 6.3, "median_bond_angstrom": 2.727}, "Ti": {"anions_around": 4.65, "median_bond_angstrom": 1.861}}, "largest_force_left_ev_angstrom": 0.044, "structure_from_learned_potential": {"lattice_angstrom": [[12.245, 0.0, 0.0], [0.0, 12.245, 0.0], [0.0, 0.0, 12.245]], "sites_fractional": [["Ba", 0.6818, 0.5321, 0.5244], ["Ba", 0.5986, 0.1631, 0.9442], ["Ba", 0.9735, 0.7886, 0.0097], ["Ti", 0.7828, 0.4875, 0.2371], ["Ti", 0.1487, 0.1611, 0.2243], ["O", 0.7571, 0.375, 0.1462], ["O", 0.3093, 0.1135, 0.849], ["Ba", 0.5166, 0.5477, 0.8252], ["O", 0.5647, 0.7386, 0.0901], ["O", 0.6631, 0.7678, 0.7958], ["O", 0.0594, 0.1333, 0.8781], ["O", 0.7494, 0.15, 0.5117], ["O", 0.3914, 0.8295, 0.6524], ["Ba", 0.5866, 0.9487, 0.6593], ["O", 0.1565, 0.8531, 0.6311], ["O", 0.9283, 0.9922, 0.9842], ["O", 0.7351, 0.4144, 0.354], ["O", 0.4892, 0.5792, 0.4646], ["Ti", 0.4277, 0.6683, 0.0896], ["O", 0.4113, 0.256, 0.0267], ["Ti", 0.874, 0.4821, 0.6922], ["O", 0.8091, 0.9417, 0.3716], ["Ba", 0.4841, 0.4489, 0.2803], ["O", 0.251, 0.2901, 0.242], ["Ti", 0.2764, 0.7953, 0.5673], ["O", 0.5864, 0.2478, 0.3388], ["Ti", 0.2179, 0.3159, 0.3954], ["Ba", 0.8515, 0.4086, 0.958], ["O", 0.7035, 0.7316, 0.4355], ["O", 0.9364, 0.4929, 0.2837], ["O", 0.9485, 0.5565, 0.5894], ["O", 0.3915, 0.6391, 0.2268], ["O", 0.3162, 0.4471, 0.4066], ["Ti", 0.4853, 0.9003, 0.0781], ["O", 0.5736, 0.359, 0.7928], ["Ti", 0.8115, 0.79, 0.3576], ["Ti", 0.1804, 0.1957, 0.8142], ["Ti", 0.6523, 0.8792, 0.9174], ["O", 0.0258, 0.0948, 0.157], ["O", 0.964, 0.0732, 0.5289], ["Ba", 0.9223, 0.2965, 0.4482], ["O", 0.7844, 0.7749, 0.2061], ["O", 0.7627, 0.7842, 0.9846], ["O", 0.1414, 0.9306, 0.01], ["O", 0.6252, 0.9499, 0.0582], ["Ba", 0.1496, 0.4391, 0.6818], ["Ba", 0.8105, 0.0139, 0.1664], ["Ti", 0.328, 0.1443, 0.9999], ["O", 0.6651, 0.1683, 0.1398], ["O", 0.0844, 0.6674, 0.1826], ["Ba", 0.2456, 0.4052, 0.0482], ["O", 0.5118, 0.0986, 0.4964], ["O", 0.7527, 0.5598, 0.7473], ["Ba", 0.878, 0.0829, 0.7788], ["O", 0.2545, 0.6401, 0.5454], ["O", 0.301, 0.2222, 0.4664], ["O", 0.8012, 0.939, 0.6125], ["O", 0.374, 0.4679, 0.6495], ["O", 0.6642, 0.5808, 0.213], ["Ti", 0.8324, 0.0246, 0.4985], ["Ti", 0.712, 0.6806, 0.0995], ["Ti", 0.6111, 0.2036, 0.4851], ["O", 0.9382, 0.7493, 0.4159], ["O", 0.097, 0.2109, 0.3562], ["O", 0.1168, 0.3936, 0.4771], ["O", 0.6067, 0.1589, 0.7008], ["Ba", 0.4066, 0.2528, 0.6593], ["Ti", 0.0596, 0.0529, 0.0131], ["Ba", 0.1674, 0.0528, 0.5], ["Ti", 0.361, 0.5336, 0.52], ["O", 0.4018, 0.0268, 0.0495], ["O", 0.9061, 0.7082, 0.8296], ["O", 0.1697, 0.2025, 0.6721], ["O", 0.8567, 0.5919, 0.108], ["O", 0.4563, 0.9075, 0.2215], ["O", 0.2168, 0.3307, 0.8525], ["O", 0.2247, 0.0489, 0.2725], ["O", 0.1941, 0.1695, 0.0591], ["O", 0.4077, 0.5511, 0.0051], ["Ba", 0.3029, 0.8884, 0.8513], ["Ba", 0.2298, 0.8448, 0.2136], ["Ba", 0.9516, 0.7794, 0.6296], ["Ti", 0.9942, 0.5545, 0.1568], ["O", 0.6992, 0.5892, 0.9657], ["O", 0.8235, 0.189, 0.2936], ["O", 0.5031, 0.8826, 0.9031], ["O", 0.5854, 0.3271, 0.5612], ["O", 0.7003, 0.9927, 0.846], ["O", 0.3561, 0.7921, 0.0467], ["Ba", 0.5054, 0.7676, 0.3646], ["Ba", 0.0819, 0.5957, 0.4127], ["O", 0.7979, 0.3677, 0.631], ["Ba", 0.4284, 0.11, 0.291], ["Ti", 0.7113, 0.2577, 0.2433], ["Ti", 0.6761, 0.2887, 0.7166], ["Ti", 0.764, 0.6764, 0.8529], ["O", 0.9695, 0.4327, 0.7866], ["O", 0.0427, 0.4584, 0.0619], ["O", 0.293, 0.8509, 0.4323], ["O", 0.7675, 0.2517, 0.8317]]}, "structure_after_r2scan": {"lattice_angstrom": [[12.277, -0.188, -0.049], [-0.188, 12.239, -0.083], [-0.049, -0.083, 12.218]], "sites_fractional": [["Ba", 0.6839, 0.5322, 0.5253], ["Ba", 0.5976, 0.162, 0.9435], ["Ba", 0.9709, 0.789, 0.0156], ["Ti", 0.782, 0.4889, 0.2359], ["Ti", 0.149, 0.1608, 0.2257], ["O", 0.7576, 0.374, 0.1447], ["O", 0.3097, 0.1152, 0.8487], ["Ba", 0.5192, 0.5438, 0.8234], ["O", 0.5653, 0.7352, 0.0877], ["O", 0.6608, 0.7644, 0.7932], ["O", 0.0598, 0.1325, 0.8773], ["O", 0.7476, 0.1471, 0.5126], ["O", 0.3889, 0.8371, 0.6554], ["Ba", 0.5846, 0.9485, 0.6575], ["O", 0.1559, 0.8514, 0.6299], ["O", 0.9262, 0.9917, 0.9824], ["O", 0.7299, 0.4173, 0.3518], ["O", 0.4919, 0.5834, 0.4697], ["Ti", 0.4266, 0.6655, 0.0863], ["O", 0.4136, 0.2545, 0.0305], ["Ti", 0.8753, 0.4875, 0.6925], ["O", 0.8042, 0.9414, 0.3695], ["Ba", 0.4861, 0.4487, 0.2827], ["O", 0.2521, 0.2903, 0.2446], ["Ti", 0.2765, 0.7964, 0.5679], ["O", 0.5861, 0.2476, 0.3427], ["Ti", 0.2181, 0.3169, 0.3978], ["Ba", 0.8549, 0.4088, 0.958], ["O", 0.7065, 0.726, 0.4279], ["O", 0.935, 0.4936, 0.2849], ["O", 0.9462, 0.5618, 0.5871], ["O", 0.395, 0.6338, 0.2243], ["O", 0.3206, 0.4475, 0.4083], ["Ti", 0.4854, 0.899, 0.0759], ["O", 0.5767, 0.3553, 0.7976], ["Ti", 0.8137, 0.7901, 0.3527], ["Ti", 0.1822, 0.1957, 0.8145], ["Ti", 0.6496, 0.8764, 0.9149], ["O", 0.0243, 0.0971, 0.1557], ["O", 0.9621, 0.0751, 0.528], ["Ba", 0.9235, 0.2969, 0.4488], ["O", 0.791, 0.7755, 0.2003], ["O", 0.761, 0.7847, 0.9826], ["O", 0.139, 0.9319, 0.0094], ["O", 0.6257, 0.9487, 0.0561], ["Ba", 0.1519, 0.44, 0.6848], ["Ba", 0.8076, 0.0171, 0.1653], ["Ti", 0.3293, 0.1418, 0.0015], ["O", 0.6564, 0.1667, 0.1428], ["O", 0.0857, 0.6692, 0.1868], ["Ba", 0.2453, 0.4023, 0.0517], ["O", 0.5084, 0.0978, 0.4969], ["O", 0.7521, 0.5596, 0.7457], ["Ba", 0.8758, 0.0823, 0.7782], ["O", 0.2583, 0.6396, 0.5508], ["O", 0.2987, 0.2246, 0.4693], ["O", 0.7984, 0.9384, 0.6115], ["O", 0.3771, 0.4674, 0.6517], ["O", 0.6642, 0.5789, 0.2068], ["Ti", 0.8297, 0.024, 0.498], ["Ti", 0.7115, 0.678, 0.0957], ["Ti", 0.611, 0.2021, 0.4869], ["O", 0.9405, 0.7551, 0.4127], ["O", 0.0968, 0.2099, 0.3577], ["O", 0.1182, 0.3964, 0.4779], ["O", 0.6066, 0.1577, 0.7022], ["Ba", 0.4079, 0.252, 0.6603], ["Ti", 0.0585, 0.0529, 0.012], ["Ba", 0.1654, 0.0528, 0.4988], ["Ti", 0.3638, 0.535, 0.5235], ["O", 0.4019, 0.0232, 0.0467], ["O", 0.9056, 0.7135, 0.8285], ["O", 0.1702, 0.2023, 0.6723], ["O", 0.8595, 0.5907, 0.107], ["O", 0.4581, 0.9072, 0.2203], ["O", 0.2173, 0.3324, 0.854], ["O", 0.2227, 0.0492, 0.2737], ["O", 0.1967, 0.1688, 0.0601], ["O", 0.4038, 0.5495, 0.9984], ["Ba", 0.2999, 0.8879, 0.8526], ["Ba", 0.2323, 0.844, 0.2134], ["Ba", 0.9471, 0.7836, 0.6287], ["Ti", 0.9951, 0.5545, 0.159], ["O", 0.7013, 0.5872, 0.9635], ["O", 0.82, 0.1928, 0.2924], ["O", 0.5007, 0.8767, 0.9021], ["O", 0.59, 0.3259, 0.5656], ["O", 0.6966, 0.9914, 0.8443], ["O", 0.355, 0.7884, 0.0466], ["Ba", 0.5082, 0.7665, 0.3615], ["Ba", 0.0806, 0.6001, 0.417], ["O", 0.8027, 0.3674, 0.633], ["Ba", 0.4285, 0.1099, 0.289], ["Ti", 0.708, 0.2598, 0.2435], ["Ti", 0.6777, 0.2884, 0.7188], ["Ti", 0.7639, 0.6789, 0.8515], ["O", 0.9723, 0.4455, 0.7883], ["O", 0.044, 0.4563, 0.0663], ["O", 0.2934, 0.8474, 0.4315], ["O", 0.77, 0.2508, 0.8328]]}, "run_times": ["r²SCAN and HSE06 on the channel's crystal in our DFT code (8 atoms): 28 s on 16 vCPUs (AMD EPYC).", "melt, quench and vibrations of the glass with PET-MAD, 6 runs (100 atoms): 1,839 to 3,179 s each on 4 vCPUs (AMD EPYC).", "r²SCAN relaxation of the glass in our DFT code, 6 runs (100 atoms): 161 to 1,033 s each on 16 vCPUs (AMD EPYC, Intel Xeon).", "levels of the glass in our DFT code, once with HSE06 and twice with dielectric-dependent PBE0, 6 runs (100 atoms): 462 to 707 s each on 16 vCPUs (AMD EPYC, Intel Xeon).", "melt and quench of the insulator on the channel with PET-MAD, 10 runs (235 atoms): 760 to 1,197 s each on 16 vCPUs (AMD EPYC, Intel Xeon).", "r²SCAN relaxation of the stack in our DFT code, 10 runs (235 atoms): 251 to 952 s each on 16 vCPUs (AMD EPYC, Intel Xeon)."]}